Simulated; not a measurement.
{"formula": "TaAl12", "space_group": "Im-3", "property": "electric field gradients and quadrupole couplings", "method": {"name": "r²SCAN", "program": "dft", "known_error": "In our tests on 74 crystals, 83 quadrupole couplings of various elements lay typically 10% from the measured ones, and within 25% four times in five, though small ones can be far off."}, "notes": ["The gradients are for atoms at rest. Vzz is the tensor's principal value of largest size. A coupling is the size of eQVzz/h, for the isotope's tabulated quadrupole moment Q (Stone, IAEA, INDC(NDS)-0833, 2021).", "Spin–orbit coupling is left out, which can move the gradients at and beside Ta. In our tests it moved some heavy elements' by next to nothing, and Bi's in Bi₂Se₃ by over half."], "values": {"sites": {"Ta": {"Vzz_1e21_V_per_m2": 0.0}, "Al": {"Vzz_1e21_V_per_m2": -2.2, "asymmetry": 0.42, "Vzz_axis": "along ⟨110⟩ (towards a neighbouring Ta)", "isotope": "27Al", "quadrupole_coupling_size_MHz": 7.81, "highest_NQR_line_MHz": 2.27}}}, "structure": {"cell": {"a": 7.621}, "sites": [["Ta", "2a", 0, 0, 0], ["Al", "24g", 0, 0.1889, 0.3074]], "relaxed_in": "r²SCAN", "starting_structure": "a calculated one, made by putting other elements into a structure from the Materials Project or the Crystallography Open Database and relaxing it with the learned potential PET-OMat"}, "ground_state": {"method": "r²SCAN", "program": "dft", "energy_above_hull_meV_per_atom": 72, "magnetic_order": "none"}, "notes_on_the_results": {"notes": ["By Löwdin's projections, Al's p orbital along the axis of Vzz holds 0.76 electrons, and the two across it 0.65 each on average. These counts move charge from anions to cations, so they compare only between sites with like neighbours, and to about 0.03 electron. In our tests an imbalance of under 0.2 electron followed the gradient poorly."]}, "run_times": {"this_property": ["r²SCAN single point with electric field gradients (13 atoms, 864 k-points): 4 s on 16 vCPUs (AMD EPYC).", "r²SCAN single point with electric field gradients (13 atoms, 8×8×8 k-mesh): 7 s on 4 vCPUs (AMD EPYC).", "r²SCAN single point (13 atoms, 8×8×8 k-mesh): 8 s on 4 vCPUs (AMD EPYC).", "Together these used 2.1 vCPU-minutes."]}}